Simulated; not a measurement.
{"formula": "PbCrReO6", "space_group": "P312", "property": "relaxed structure and formation energy", "method": {"name": "r²SCAN+U (U = 1 eV on Cr)", "program": "dft", "known_error": "On oxides and halides with a U in our tests, it missed measured formation enthalpies by 0.03 eV per atom and volumes by 1% on average. Its competing phases and elements may have used any of our builds. Put on one zero, their energies agreed within 0.13 meV per atom in nine of ten, but about one magnetic run in fifty ended in another state."}, "notes": ["A learned potential took the relaxation's first steps, and DFT finished it. No distortion of lower symmetry was looked for, except any that an order of spins or orbitals brings, so the crystal may be unstable against one.", "The values with spin–orbit coupling rest on a further run, with no atom moved and the spins started along c. All the others leave it out. In our tests on four compounds of Pb, formation energies lay 0.12 eV per atom below measured enthalpies on average without the coupling, and 0.03 below with it.", "The hull is built from a list of measured and predicted phases of these elements, in the same method. Most of those were relaxed by a learned potential and then loosely by DFT, which in a few left the potential's cell as it was.", "The energies of the metals with a U, and of O₂, F₂ and Cl₂, each have a shift that is fitted to measured formation enthalpies.", "The formation energy is relative to fcc Pb, Cr's fitted energy, hcp Re and O₂'s fitted energy.", "Our list of phases has no other structure of this formula, so none was compared.", "Its gap is called direct or indirect in the zone of the magnetic cell, which is 4 times as large as the crystal's primitive cell and folds its bands.", "In our tests on oxides, the gap in r²SCAN with a U missed measured ones by 0.5 eV on average, and was about as often too wide as too narrow.", "With spin–orbit coupling a gap in r²SCAN+U is usually too narrow, so it needn't be nearer the real one than the gap without.", "r²SCAN+U can choose the wrong magnetic order, or give one to a crystal that really has none."], "caution": "Some of these results are doubtful; see the notes after them.", "values": {"formation_energy_eV_per_atom": -1.895, "energy_above_hull_meV_per_atom": 44, "band_gap_eV": 1.22, "gap_is_direct": false, "least_direct_gap_eV": 1.25, "density_g_per_cm3": 7.43, "volume_Å3_per_atom": 13.44, "magnetic_order": "antiferromagnetic", "kind_of_order_is_decided_in_this_method": true, "net_moment_μB_per_formula_unit": 0.0, "formation_energy_with_spin_orbit_eV_per_atom": -1.848, "band_gap_with_spin_orbit_eV": 1.0, "dimensions_of_bonding": 3, "is_polar": false, "nearest_neighbours_Å": {"Re–O": 1.88, "Cr–O": 1.97, "Pb–O": 2.52}, "neighbours": {"Pb": "6 O at 2.52 Å [PbO₆ octahedron, angles 86 to 96°]", "Cr": "6 O at 1.97 Å [CrO₆ octahedron, angles 76 to 98°]", "Re": "6 O at 1.88 Å [ReO₆ octahedron, angles 81 to 98°]", "O": "1 Re at 1.88 Å, 1 Cr at 1.97 Å (Re–O–Cr 101°) and 1 Pb at 2.52 Å"}, "shortest_distances_of_other_pairs_Å": {"Cr–Re": 2.98, "Pb–Cr": 3.97, "Pb–Re": 3.97}, "lowest_mixture_of_other_formulas": [{"formula": "PbRe2O8", "space_group": "P31m", "share_of_atoms": 0.611, "formation_energy_eV_per_atom": -1.854, "structure_is_from": "the Materials Project"}, {"formula": "Cr2O3", "space_group": "R-3c", "share_of_atoms": 0.278, "formation_energy_eV_per_atom": -2.375, "structure_is_from": "the Materials Project"}, {"formula": "PbO", "space_group": "P4/nmm", "share_of_atoms": 0.111, "formation_energy_eV_per_atom": -1.322, "structure_is_from": "the Materials Project"}], "energy_above_that_mixture_meV_per_atom": 44}, "structure": {"cell": {"a": 5.157, "c": 5.251}, "sites": [["Pb", "1a", 0, 0, 0], ["Cr", "1d", "1/3", "2/3", 0.5], ["Re", "1f", "2/3", "1/3", 0.5], ["O", "6l", 0.39, 0.0129, 0.7018]], "relaxed_in": "r²SCAN+U (U = 1 eV on Cr)", "before_relaxation": {"source": "a calculated one from the Alexandria database", "space_group": "P312", "cell": {"a": 5.24, "c": 5.312}, "sites": [["Pb", "1a", 0, 0, 0], ["Cr", "1d", "1/3", "2/3", 0.5], ["Re", "1f", "2/3", "1/3", 0.5], ["O", "6l", 0.3893, 0.0146, 0.7024]]}}, "notes_on_the_results": {"notes": ["Through its 6 O, Pb shares corners with 6 Cr and 6 Re. Through its 6 O, Cr shares edges with 3 Re, and corners with 6 Pb. Through its 6 O, Re shares edges with 3 Cr, and corners with 6 Pb.", "Occupations of the d shells' natural orbitals, out of 1 for each spin, with U = 1 eV on Cr: Cr, majority 0.97, 0.96 × 2, 0.31 × 2 and minority 0.24 × 2, 0.10 × 2, 0.08.", "Its band edges weren't searched for again with spin–orbit coupling, so its gap with that may be too wide."]}, "run_times": {"relaxation_and_ground_state": ["The learned potential PET-OMat, first guess at the structure, which DFT may not use (9 atoms): 13 s on 4 vCPUs (AMD EPYC).", "r²SCAN+U single point, 11 runs: from 5 s (9 atoms, 81 k-points, light settings) to 18 s (18 atoms, 48 k-points, spin-polarised, light settings) on 4 vCPUs (AMD EPYC), summing to 2.0 min.", "r²SCAN+U single point, 5 runs (spin-polarised): from 14 s (18 atoms, 256 k-points) to 2.1 min (36 atoms, 128 k-points) on 16 vCPUs, summing to 4.1 min.", "r²SCAN+U relaxation (9 atoms, 81 k-points, spin-polarised, 6 steps): 13 s on 4 vCPUs (AMD EPYC).", "r²SCAN+U single point with band energies, 3 runs (36 atoms, spin-polarised): from 19 s (16 k-points, bands at 11 k-points) to 56 s (128 k-points, bands at 42 k-points) on 16 vCPUs, summing to 2.1 min.", "r²SCAN+U+SOC single point with band energies (36 atoms, 16 k-points, bands at 11 k-points): 65 s on 16 vCPUs (Intel Xeon).", "Together these used 2.1 vCPU-hours."]}}